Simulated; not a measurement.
{"material": "amorphous SiO₂/largely crystalline HfO₂ with an oxide layer of 75% P and 25% Nb", "family": "dipole layers between amorphous silica and largely crystalline hafnia", "design": {"dopant": "Nb", "codopant": "P", "share": 75}, "added_cations_1e14_per_cm2": {"Nb": 1.81, "P": 5.44}, "method": "Learned potentials made this structure. NEP89 quenched the two films, and PET-MAD relaxed them, and then, with every mass set to 25 u, melted the middle of the stack at 5000 K, held it at 3200 K for 4.5 ps, cooled it to 1400 K in 9 ps and then to 100 K, and relaxed it. r²SCAN at 500 eV (PAW, Γ point, dipole correction) then relaxed it for up to 12 steps, towards 0.12 eV/Å. Atoms tagged 0 stayed where the potentials put them, and those tagged 2 moved as one body. The undoped stacks' and crystalline oxides' values were calculated beforehand in the DFT code, with the same PAW files. A threshold shift is the vacuum step of a blank, which is the same stack with a layer of HfO₂, less this stack's. Each film's order is measured by the strongest Bragg peak of its outermost 12 cations, which is 1 in a perfect crystal. With only that many atoms, even a glass has a sizeable peak by chance. They are mostly atoms that are held during the melt, so either film can be less ordered nearer the layer. A cell counts only if a chain of bonds to oxygen joins the silica to the hafnia. By our own rule, a bond is within 1.25 times the sum of two covalent radii, or 3.1 Å for Ag, Cd, Hg, Tl, Pb, Bi and Po. This test wasn't applied to the blank's cells, or to those of the check against measurements. In trials with P alone, no chain of bonds joined the silica to the hafnia in 3 of 16 cells. The shift of such a cell is that of two separate faces with the oxide between them, and not of a bonded gate stack.", "check_against_measurements": "This method missed its check: for six elements, differences between mean shifts were 0.32 V off, where 0.25 was allowed and predicting no change gives 0.44. That supports a large change's direction, and not its size. The other quantities are unchecked. No measured shift was compared for Nb. No measured shift was compared for P.", "limits": "There is no silicon channel, gate metal or fixed charge, and the layer was put at the interface by hand. The potentials have no explicit long-range electrostatics. PET-MAD's energies favour large dipoles more than r²SCAN's do, so it probably exaggerates differences between layers. The slab's free faces can set its gap. The melt's height is fixed by an assumed volume for each oxide, which the added thickness mostly repeats.", "zero_of_the_shifts": "The blank only adds HfO₂ to HfO₂, which should shift nothing, yet its vacuum step lies 0.26 ± 0.05 V from that of the stack with no layer, for an unknown cause. So the zero of these shifts is unsure by about that much, and those from the blank were mostly more negative than the measured ones.", "threshold_shift_of_all_cells_V": {"mean": -0.595, "standard_error": 0.086, "cells": 114, "mean_from_the_stack_with_no_layer": -0.318}, "r2SCAN": {"vacuum_step_hafnia_less_silica_eV": -1.423, "slab_gap_eV": 3.919, "highest_filled_state_shares": {"O": 0.95, "Si": 0.03, "Hf": 0.0, "P": 0.01, "Nb": 0.01}, "lowest_empty_state_shares": {"O": 0.32, "Si": 0.01, "Hf": 0.07, "P": 0.01, "Nb": 0.59}, "threshold_shift_V": -0.126, "largest_force_left_eV_per_angstrom": 0.069, "dopants": {"Nb": {"effective_coordination_number": 4.49, "oxygen_bond_angstrom": 1.904, "share_of_its_oxygens_on_Si": 0.3, "share_of_its_oxygens_on_Hf": 0.4}, "P": {"effective_coordination_number": 3.93, "oxygen_bond_angstrom": 1.535, "share_of_its_oxygens_on_Si": 0.29, "share_of_its_oxygens_on_Hf": 0.54}}, "strongest_Bragg_peak_of_the_outermost": {"Hf": 1.0, "Si": 0.69}, "fewest_bonds_to_cut_to_part_the_films": 6, "Si_O_Si_bridges": 43, "oxygens_on_one_Si": 11, "O_O_bonds": 0}, "structure_from_the_learned_potentials": {"cell_angstrom": [10.5, 10.5, 30.0], "elements": "O O Si O O O O O O O Si O O O Si Si O O Si Si O O Si Si O O Si O Si Si O Si Si Si Si Si O Si Si O Si O Si O O O O O Si O O O O O O Si O O O O O O O Si O O Si O O O O O Hf O O Hf O O O O O Hf Hf Hf O Hf O O O O Hf O O O Hf O O Hf Hf O O O O O O O Hf O O O Hf Hf Hf O O O O O O O O Hf O O O Hf Hf Hf O Hf O Hf O O Hf O O O O Hf Hf Hf O O O P P O O O O P O O O O O O O P O Nb O P O P O Nb O O O O", "tags": "0101110100101101000010010111110001110000000001010000111101111101111110002112122122111122222122111122112112122111211221212211211212222112112212211111111111111111111111111111", "positions_angstrom": [[8.918, 8.432, 8.254], [3.137, 0.054, 12.151], [9.775, 1.052, 7.02], [8.024, 10.184, 10.046], [9.453, 7.602, 10.602], [5.583, 0.469, 10.926], [4.837, 8.443, 7.852], [3.051, 5.919, 11.87], [6.283, 1.078, 8.467], [0.777, 1.049, 6.433], [6.392, 7.849, 11.937], [5.702, 6.305, 5.423], [0.741, 0.536, 11.075], [4.612, 6.452, 9.761], [7.134, 6.383, 6.295], [1.655, 0.673, 12.419], [3.78, 4.45, 5.168], [2.109, 9.531, 5.308], [1.842, 8.138, 6.149], [5.511, 2.351, 7.822], [8.972, 9.582, 14.581], [2.535, 3.349, 7.122], [4.111, 5.93, 5.819], [8.654, 3.537, 10.337], [6.579, 3.515, 7.599], [1.217, 7.349, 17.641], [0.331, 1.561, 9.882], [2.237, 4.691, 14.025], [10.241, 0.06, 14.914], [8.351, 8.566, 9.781], [4.159, 5.885, 7.443], [8.142, 3.76, 7.321], [2.794, 3.078, 8.691], [1.538, 3.264, 14.033], [3.798, 5.285, 10.547], [3.349, 5.683, 13.447], [8.94, 2.442, 6.72], [2.239, 0.499, 6.006], [9.228, 8.556, 6.663], [8.087, 7.658, 5.894], [5.133, 6.892, 8.286], [8.111, 5.044, 6.296], [3.501, 2.99, 5.857], [4.367, 2.756, 8.891], [4.866, 2.257, 6.348], [10.077, 2.8, 10.611], [2.849, 6.98, 5.5], [8.64, 4.971, 11.139], [3.508, 9.333, 8.181], [3.264, 0.193, 7.287], [6.653, 6.576, 7.838], [2.259, 8.384, 7.718], [6.936, 7.946, 10.336], [5.765, 6.299, 12.263], [1.887, 2.517, 15.45], [4.307, 9.944, 11.148], [0.204, 7.961, 6.206], [2.737, 4.443, 9.653], [7.531, 2.326, 10.462], [7.887, 7.215, 12.572], [4.85, 8.524, 11.66], [1.848, 2.268, 12.825], [8.663, 4.085, 8.832], [6.877, 0.874, 10.007], [3.522, 9.758, 9.723], [10.187, 6.106, 12.851], [8.992, 6.467, 11.702], [1.744, 2.032, 9.254], [10.463, 3.811, 13.998], [9.102, 10.183, 6.411], [2.8, 1.732, 5.075], [9.939, 0.973, 8.64], [10.337, 7.989, 24.498], [4.885, 7.88, 20.571], [6.91, 4.659, 19.15], [6.836, 2.741, 24.501], [1.896, 4.25, 17.261], [1.59, 4.035, 24.873], [3.337, 1.266, 23.111], [6.813, 5.891, 16.686], [10.335, 9.241, 22.915], [3.337, 2.74, 24.499], [8.526, 3.204, 15.559], [0.036, 8.955, 20.788], [6.365, 9.946, 18.815], [8.486, 6.028, 19.734], [8.587, 1.596, 24.925], [3.337, 6.517, 23.113], [6.838, 6.516, 23.113], [8.585, 9.284, 24.873], [8.587, 5.404, 23.4], [6.579, 0.222, 15.759], [10.338, 6.519, 23.109], [1.586, 1.594, 24.923], [3.194, 8.928, 20.843], [9.686, 3.924, 16.838], [4.675, 4.741, 13.678], [6.479, 3.722, 20.861], [3.337, 7.99, 24.5], [5.086, 1.594, 24.924], [4.875, 10.436, 21.11], [10.3, 5.072, 19.319], [10.336, 1.267, 23.112], [4.28, 6.192, 16.562], [8.562, 4.749, 21.274], [5.087, 6.844, 24.925], [5.4, 4.553, 17.444], [6.836, 9.24, 22.916], [10.336, 3.991, 22.918], [7.358, 1.952, 20.402], [6.382, 9.069, 20.517], [0.338, 5.489, 17.317], [6.838, 7.989, 24.5], [1.644, 5.174, 21.33], [4.052, 3.372, 16.385], [5.082, 4.035, 24.873], [8.583, 4.036, 24.875], [4.118, 4.695, 18.896], [6.837, 1.267, 23.113], [6.907, 2.974, 16.704], [8.589, 6.844, 24.925], [5.087, 0.154, 23.4], [5.179, 5.219, 21.364], [1.612, 10.352, 21.312], [3.336, 3.99, 22.915], [0.27, 3.806, 20.805], [3.551, 1.404, 19.587], [1.585, 0.154, 23.397], [2.085, 2.834, 20.279], [5.086, 5.404, 23.4], [5.086, 9.284, 24.873], [8.585, 0.155, 23.4], [6.836, 3.989, 22.917], [5.454, 8.086, 15.311], [6.637, 1.012, 17.638], [1.585, 9.285, 24.871], [2.982, 9.899, 18.982], [4.675, 2.72, 20.798], [3.337, 9.239, 22.916], [10.337, 2.74, 24.501], [3.434, 4.392, 20.717], [1.586, 5.405, 23.4], [1.585, 6.844, 24.925], [8.838, 7.729, 20.686], [1.59, 7.786, 20.682], [9.975, 5.345, 14.18], [7.57, 7.023, 17.34], [8.537, 0.981, 18.491], [2.512, 1.853, 17.762], [9.873, 2.07, 20.294], [6.637, 9.137, 13.092], [2.628, 2.994, 16.769], [9.0, 6.501, 17.713], [9.514, 1.491, 15.206], [0.642, 9.974, 16.175], [3.245, 8.524, 16.389], [4.952, 4.274, 11.214], [6.866, 3.896, 12.865], [8.539, 5.061, 14.565], [8.644, 1.233, 19.995], [7.799, 8.217, 16.453], [7.108, 9.206, 14.863], [0.243, 6.032, 15.29], [4.114, 7.456, 15.733], [7.028, 7.343, 18.748], [5.736, 4.755, 12.509], [3.408, 7.03, 14.356], [1.577, 9.135, 17.611], [0.804, 0.064, 13.663], [5.053, 1.838, 18.402], [8.691, 10.452, 20.91], [0.281, 9.551, 18.881]]}, "structure_after_r2SCAN": {"cell_angstrom": [10.5, 10.5, 30.0], "elements": "O O Si O O O O O O O Si O O O Si Si O O Si Si O O Si Si O O Si O Si Si O Si Si Si Si Si O Si Si O Si O Si O O O O O Si O O O O O O Si O O O O O O O Si O O Si O O O O O Hf O O Hf O O O O O Hf Hf Hf O Hf O O O O Hf O O O Hf O O Hf Hf O O O O O O O Hf O O O Hf Hf Hf O O O O O O O O Hf O O O Hf Hf Hf O Hf O Hf O O Hf O O O O Hf Hf Hf O O O P P O O O O P O O O O O O O P O Nb O P O P O Nb O O O O", "tags": "0101110100101101000010010111110001110000000001010000111101111101111110002112122122111122222122111122112112122111211221212211211212222112112212211111111111111111111111111111", "positions_angstrom": [[8.918, 8.432, 8.254], [3.132, 0.001, 12.13], [9.775, 1.052, 7.02], [8.006, 10.169, 10.046], [9.424, 7.588, 10.57], [5.562, 0.442, 10.909], [4.837, 8.443, 7.852], [3.007, 5.931, 11.799], [6.283, 1.078, 8.467], [0.777, 1.049, 6.433], [6.363, 7.81, 11.848], [5.702, 6.305, 5.423], [0.731, 0.441, 10.975], [4.616, 6.435, 9.748], [7.134, 6.383, 6.295], [1.637, 0.597, 12.318], [3.78, 4.45, 5.168], [2.109, 9.531, 5.308], [1.842, 8.138, 6.149], [5.511, 2.351, 7.822], [8.959, 9.497, 14.426], [2.535, 3.349, 7.122], [4.111, 5.93, 5.819], [8.637, 3.51, 10.328], [6.579, 3.515, 7.599], [1.185, 7.231, 17.401], [0.332, 1.549, 9.866], [2.184, 4.6, 13.873], [10.201, -0.004, 14.77], [8.334, 8.562, 9.76], [4.159, 5.885, 7.443], [8.142, 3.76, 7.321], [2.794, 3.078, 8.691], [1.475, 3.184, 13.851], [3.774, 5.28, 10.507], [3.265, 5.657, 13.368], [8.94, 2.442, 6.72], [2.239, 0.499, 6.006], [9.228, 8.556, 6.663], [8.087, 7.658, 5.894], [5.133, 6.892, 8.286], [8.111, 5.044, 6.296], [3.501, 2.99, 5.857], [4.367, 2.756, 8.891], [4.866, 2.257, 6.348], [10.059, 2.769, 10.613], [2.849, 6.98, 5.5], [8.568, 4.936, 11.138], [3.508, 9.333, 8.181], [3.264, 0.193, 7.287], [6.653, 6.576, 7.838], [2.259, 8.384, 7.718], [6.911, 7.917, 10.26], [5.772, 6.253, 12.175], [1.815, 2.403, 15.245], [4.296, 9.909, 11.125], [0.204, 7.961, 6.206], [2.711, 4.456, 9.61], [7.514, 2.306, 10.465], [7.862, 7.191, 12.532], [4.81, 8.464, 11.593], [1.796, 2.211, 12.636], [8.663, 4.085, 8.832], [6.86, 0.857, 10.006], [3.499, 9.762, 9.711], [10.207, 6.088, 12.72], [8.961, 6.443, 11.648], [1.745, 2.04, 9.263], [10.406, 3.747, 13.794], [9.102, 10.183, 6.411], [2.8, 1.732, 5.075], [9.939, 0.973, 8.64], [10.32, 7.736, 24.239], [4.882, 7.672, 20.278], [6.879, 4.479, 18.9], [6.819, 2.488, 24.241], [1.851, 4.094, 17.077], [1.572, 3.781, 24.613], [3.319, 1.013, 22.851], [6.815, 5.735, 16.423], [10.318, 8.987, 22.655], [3.319, 2.487, 24.239], [8.453, 3.145, 15.305], [0.035, 8.736, 20.537], [6.383, 9.79, 18.568], [8.44, 5.836, 19.493], [8.57, 1.342, 24.665], [3.319, 6.264, 22.853], [6.82, 6.263, 22.853], [8.568, 9.031, 24.613], [8.57, 5.151, 23.14], [6.556, 0.123, 15.538], [10.32, 6.265, 22.849], [1.568, 1.34, 24.663], [3.206, 8.711, 20.582], [9.623, 3.844, 16.587], [4.63, 4.789, 13.647], [6.463, 3.511, 20.599], [3.32, 7.737, 24.24], [5.069, 1.341, 24.665], [4.864, 10.205, 20.863], [10.26, 4.909, 19.097], [10.319, 1.014, 22.852], [4.276, 6.133, 16.409], [8.527, 4.539, 21.018], [5.07, 6.591, 24.665], [5.37, 4.424, 17.196], [6.818, 8.986, 22.656], [10.318, 3.738, 22.659], [7.347, 1.757, 20.08], [6.402, 8.84, 20.227], [0.322, 5.359, 17.132], [6.821, 7.736, 24.24], [1.62, 4.957, 21.073], [4.0, 3.25, 16.144], [5.065, 3.782, 24.614], [8.566, 3.783, 24.615], [4.091, 4.5, 18.649], [6.82, 1.014, 22.853], [6.869, 2.854, 16.483], [8.572, 6.59, 24.665], [5.069, -0.1, 23.14], [5.163, 4.998, 21.106], [1.586, 10.116, 21.069], [3.319, 3.737, 22.655], [0.247, 3.6, 20.544], [3.531, 1.216, 19.327], [1.568, -0.099, 23.138], [2.056, 2.633, 20.021], [5.069, 5.151, 23.141], [5.069, 9.031, 24.613], [8.568, -0.098, 23.14], [6.819, 3.736, 22.657], [5.407, 7.994, 15.072], [6.639, 0.881, 17.411], [1.567, 9.031, 24.611], [2.955, 9.738, 18.758], [4.662, 2.516, 20.536], [3.32, 8.985, 22.656], [10.32, 2.487, 24.241], [3.416, 4.18, 20.465], [1.568, 5.151, 23.141], [1.568, 6.591, 24.665], [8.771, 7.544, 20.446], [1.587, 7.575, 20.406], [9.971, 5.292, 14.022], [7.543, 6.868, 17.105], [8.572, 0.795, 18.208], [2.491, 1.692, 17.518], [9.863, 1.857, 20.057], [6.634, 9.146, 12.907], [2.588, 2.855, 16.551], [8.976, 6.373, 17.494], [9.457, 1.426, 15.016], [0.606, 9.907, 16.012], [3.271, 8.48, 16.28], [4.889, 4.239, 11.201], [6.777, 3.835, 12.874], [8.526, 5.058, 14.379], [8.644, 1.025, 19.714], [7.751, 8.09, 16.258], [7.105, 9.109, 14.673], [0.268, 5.938, 15.128], [4.09, 7.4, 15.587], [6.97, 7.152, 18.509], [5.684, 4.732, 12.482], [3.264, 6.993, 14.279], [1.547, 9.02, 17.403], [0.773, 0.001, 13.54], [5.022, 1.643, 18.136], [8.656, 10.256, 20.642], [0.237, 9.404, 18.67]]}, "notes_on_the_results": {"note": "This is one small cell. Its step scatters from cell to cell by 0.6 to 1.2 V, depending on the layer, so only the mean of many is a prediction. A state's shares are as the DFT code divides it among the atoms, and another division would give other shares. In 30 of the 114 cells in the mean, cutting 3 bonds or fewer would part the two films. The other 84 have a mean shift of −0.62 ± 0.10 V."}, "run_times": ["melt and quench of 2 cells with the learned potential PET-MAD, 64 runs (172 atoms): 2,128 to 6,033 s each on 4 vCPUs (AMD EPYC, Intel Xeon).", "r²SCAN relaxation, 127 runs (172 atoms): 105 to 955 s each on 16 vCPUs (AMD EPYC, Intel Xeon).", "HSE06 single point, 3 runs (172 atoms): 422 to 523 s each on 16 vCPUs (AMD EPYC, Intel Xeon)."]}